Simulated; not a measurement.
{"formula": "FeNi2RhN", "space_group": "P4/mmm", "property": "orbital make-up of the electronic states", "method": {"name": "r²SCAN, with Löwdin's projections of the states", "program": "our DFT code", "known_error": "In our tests on 61 crystals, our DFT code and VASP agreed within 0.05 eV on a centre and 1 point on a share nine times in ten, but another choice of orbitals often changes a share by 10 to 60% of itself, and typically moves a centre by 0.1 eV, or by 0.3 for an early metal's d and 0.7 for a metal's p."}, "notes": ["Our DFT code projects the states on free atoms' orbitals, made orthogonal by Löwdin's method, and our own script averages over energy, so counts and shares are approximate.", "A shell's centre is the mean energy of the middle 80% of its filled states, over all its element's atoms, and its marks are the means around their 10% and 90% points. Its count includes its share of the bonds, so a formally empty shell has one too.", "What a shell has below the lowest energy that is counted, as in the 2s bands of N, O and F, is left out, so its count can be short.", "Energies are from the Fermi level, and states are counted down to −12 eV. A shell may have gaps between its marks, so its centre is a mean and needn't be a level. Weight in a distant band can pull a mark far out, and the centre too.", "Densities of states are of both spins, and are converged to about 5%, except beside narrow peaks and in dips. Those at the Fermi level are averaged over about 0.1 eV, so beside a steep edge they take in its tail.", "The rest of the states lies in shells that aren't named, such as most elements' outer s, or in no orbital, as between the atoms. Most metals' empty p shells aren't projected on, so their neighbours' counts and shares take in part of that weight.", "The remaining notes are on the crystal's structure and ground state.", "r²SCAN can give a metal moments that are too large, or that the real one lacks, and can choose the wrong order."], "caution": "The crystal's structure or ground state is in some doubt; see the notes after the results.", "structure": {"cell": {"a": 3.749, "c": 3.858}, "sites": [["Fe", "1a", 0, 0, 0], ["Ni", "2e", 0, 0.5, 0.5], ["Rh", "1c", 0.5, 0.5, 0], ["N", "1b", 0, 0, 0.5]], "relaxed_in": "r²SCAN", "starting_structure": "a calculated one from the Alexandria database"}, "values": {"filled_shells": {"Fe 3d": {"electrons_per_atom": 6.4, "centre_eV": -3.44, "lower_mark_eV": -5.9, "upper_mark_eV": -1.0}, "Ni 3d": {"electrons_per_atom": 8.7, "centre_eV": -2.06, "lower_mark_eV": -4.5, "upper_mark_eV": -0.5}, "Rh 4d": {"electrons_per_atom": 8.4, "centre_eV": -2.24, "lower_mark_eV": -4.3, "upper_mark_eV": -0.5}, "N 2p": {"electrons_per_atom": 4.4, "centre_eV": -6.51, "lower_mark_eV": -8.1, "upper_mark_eV": -2.0}}, "states_at_the_fermi_level_per_eV_per_atom": 0.78, "mean_states_per_eV_per_atom_in_ranges_from_the_fermi_level": {"−1.5 to 0 eV": 1.5, "−0.3 to 0 eV": 1.0, "0 to 0.3 eV": 0.51, "0 to 1.5 eV": 0.58}, "shares_at_the_fermi_level_percent": {"Ni 3d": 48, "Rh 4d": 26, "Fe 3d": 12, "N 2p": 7, "the rest": 8}, "states_at_the_fermi_level_per_eV_per_atom_of_its_element": {"Fe 3d": 0.45, "Ni 3d": 0.94, "Rh 4d": 1.0, "N 2p": 0.26}}, "ground_state": {"method": "r²SCAN", "program": "our DFT code", "energy_above_hull_meV_per_atom": 59, "magnetic_order": "ferromagnetic"}, "notes_on_the_results": {"notes": ["Within 1.5 eV of the Fermi level the density of states, per eV and atom and averaged over about 0.1 eV, is highest (1.97) at −1.10 eV. It stays above half of that from −1.93 to −0.12 eV, which reaches beyond those 1.5 eV. Within 1.5 eV of the Fermi level it is lowest (0.41) at +0.25 eV.", "The remaining notes are on the crystal's structure and ground state.", "The ground state leaves out spin–orbit coupling, which is strong on Rh, and can change or remove the moments, and with them the order and any gap."]}, "run_times": {"this_property": ["Our DFT code, r²SCAN single point with density of states (5 atoms, 900 k-points, 5,508-point k-mesh for the density of states, spin-polarised): 22 s on 16 vCPUs (Intel Xeon)."]}}